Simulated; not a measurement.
{"formula": "Cs2CdSnF6", "space_group": "P4/mmm", "property": "Mössbauer parameters", "of": {"nucleus": "119Sn"}, "method": {"name": "r²SCAN", "program": "dft", "known_error": "In our tests its isomer shifts missed 27 measured ones by 0.12 mm/s on average, and its splittings were typically a quarter off, and too large for tin(II)."}, "notes": ["The parameters are for atoms at rest. Velocities are for the γ ray of 23.87 keV. The splitting has the sign of eQVzz, for the excited level's tabulated quadrupole moment Q of −132 mb (Stone, IAEA, INDC(NDS)-0833, 2021).", "The isomer shift is against CaSnO₃ or SnO₂, from the density at the nucleus by a straight line that is fitted to the measured shifts of 27 sites. How well it ranks similar crystals hasn't been tested.", "Spin–orbit coupling is left out, which can move the gradients at and beside Sn. In our tests it moved some heavy elements' by next to nothing, and Bi's in Bi₂Se₃ by over half.", "The remaining notes are on the crystal's structure and ground state.", "The gap of a halide in r²SCAN is typically 25 to 35% too narrow, by our tests."], "values": {"sites": {"Sn": {"isomer_shift_mm_per_s": 4.44, "quadrupole_splitting_mm_per_s": -0.53, "Vzz_1e21_V_per_m2": 6.36, "asymmetry": 0, "Vzz_axis": "along c (towards a neighbouring F)"}}}, "structure": {"cell": {"a": 4.616, "c": 9.204}, "sites": [["Cs", "2g", 0, 0, 0.2374], ["Cd", "1c", 0.5, 0.5, 0], ["Sn", "1d", 0.5, 0.5, 0.5], ["F", "2e", 0, 0.5, 0.5], ["F", "2f", 0, 0.5, 0], ["F", "2h", 0.5, 0.5, 0.2374]], "relaxed_in": "r²SCAN", "starting_structure": "a calculated one from the Alexandria database"}, "ground_state": {"method": "r²SCAN", "program": "dft", "energy_above_hull_meV_per_atom": 75, "magnetic_order": "none"}, "notes_on_the_results": {"notes": ["By Löwdin's projections, Sn's valence shell holds 1.78 s and 0.99 p electrons, of which the p orbital along the axis of Vzz holds 0.30 electrons, and the two across it 0.34 each on average. These counts move charge from anions to cations, so they compare only between sites with like neighbours, and to about 0.03 electron. In our tests an imbalance of under 0.2 electron followed the gradient poorly. In a few test crystals an s electron was worth about +3.6 mm/s of shift, and a p electron −0.4."]}, "run_times": {"this_property": ["r²SCAN single point with electric field gradients (10 atoms, 192 k-points): 12 s on 4 vCPUs (Intel Xeon).", "r²SCAN single point (10 atoms, 192 k-points): 21 s on 4 vCPUs (Intel Xeon).", "Together these used 2.2 vCPU-minutes."]}}